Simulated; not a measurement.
{"formula": "NiPd5As4", "space_group": "C2/m", "property": "band gap", "method": {"name": "HSE06, without phonons or spin–orbit coupling", "program": "dft", "known_error": "In our tests HSE06 closed several narrow gaps, of up to 0.3 eV, and an optical one of 0.75 eV. A zero can also be false where the real crystal has a lower symmetry."}, "values": {"band_gap_eV": 0.0}, "structure": {"cell": {"a": 15.759, "b": 3.681, "c": 5.686, "beta": 102.1}, "sites": [["Ni", "2a", 0, 0, 0], ["Pd", "2c", 0, 0, 0.5], ["Pd", "4i", 0.2899, 0, 0.8829], ["Pd", "4i", 0.3213, 0, 0.4127], ["As", "4i", 0.1354, 0, 0.286], ["As", "4i", 0.4342, 0, 0.1752]], "relaxed_in": "r²SCAN", "starting_structure": "a calculated one from the Alexandria database"}, "ground_state": {"method": "r²SCAN", "program": "dft", "energy_above_hull_meV_per_atom": 77, "band_gap_eV": 0.0, "magnetic_order": "none"}, "run_times": {"this_property": ["HSE06 single point with band energies (10 atoms, 135 k-points, bands at 11 k-points): 90 s on 16 vCPUs (Intel Xeon)."]}}